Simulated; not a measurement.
{"formula": "Nb5VRu4", "space_group": "C2/m", "property": "Bader charges", "method": {"name": "r²SCAN, with Bader's analysis of the density", "program": "our DFT code", "known_error": "In our tests on over 100 crystals, our DFT code's and VASP's mean charges of an element differed by 0.01 e in the median, and by about 0.3 e at most, in perchlorates, where our DFT code's match a calculation with all the electrons."}, "notes": ["Sites are numbered by element in the order of the structure's list, and are given only where an element's atoms differ by 0.05 e or more.", "A Bader charge is not an oxidation state: in a salt it's usually smaller, and in an alloy it also counts how the atoms share the space.", "Our own script averages the atoms' charges, and gives any maximum of the density on a bond between two like atoms of a non-metal or metalloid to those atoms.", "Electrons between the atoms, as in an electride, count as an atom's unless the density has a maximum there.", "The remaining notes are on the crystal's structure and ground state.", "r²SCAN can give a metal moments that are too large, or that the real one lacks, and can choose the wrong order."], "values": {"mean_charges_e": {"Nb": 0.82, "V": 0.88, "Ru": -1.24}, "charges_of_unlike_sites_e": {"Nb1": 0.1, "Nb2": 1.06, "Nb3": 0.93, "Ru1": -1.2, "Ru2": -1.28}, "mean_basin_volumes_Å3": {"Nb": 14.1, "V": 11.0, "Ru": 18.9}}, "structure": {"cell": {"a": 13.417, "b": 4.457, "c": 5.467, "beta": 105.9}, "sites": [["Nb", "2a", 0, 0, 0], ["Nb", "4i", 0.1967, 0, 0.2989], ["Nb", "4i", 0.403, 0, 0.1121], ["V", "2c", 0, 0, 0.5], ["Ru", "4i", 0.2025, 0, 0.7999], ["Ru", "4i", 0.3979, 0, 0.5923]], "relaxed_in": "r²SCAN", "starting_structure": "a calculated one from the Alexandria database"}, "ground_state": {"method": "r²SCAN", "program": "our DFT code", "energy_above_hull_meV_per_atom": 41, "magnetic_order": "antiferromagnetic"}, "run_times": {"this_property": ["Our DFT code, r²SCAN single point with Bader charges (20 atoms, 336 k-points, spin-polarised): 4.2 min on 16 vCPUs (AMD EPYC)."]}}